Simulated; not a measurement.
{"host": "amorphous Ru₇₂B₂₈", "what": "The cells of an amorphous conductor, as hosts for diffusing guests.", "lab_check": "Only four hosts' densities were compared with measured ones, and with no pass mark. The main method's was 3% under that of Ta–Si–N (from Pokela et al.'s atomic density, 1991), 7% over that of Ni–P (Ogi et al., 2002), 0.2% under that of CuZr (as quoted in arXiv:2508.11989), and 3% under that of Pd₄Si (as quoted by Rodríguez et al., 2022).", "method": "Plane-wave PAW r²SCAN, with a Gaussian smearing of 0.1 eV. The lattices and values are on a shifted 2×2×2 mesh, and the atoms were last relaxed at the one k-point (¼, ¼, ¼). PBEsol's and RPBE's densities only scale those cells to the same pressure. The states at the Fermi level are a mean over 0.5 eV, of both spins. Neighbours lie within 0.45 Å of the sum of the two covalent radii.", "cells": "3 periodic cells with no surface, chosen from four or five for a low energy and no strong Bragg peak, though so small a cell can be partly ordered or demixed. Learned potentials quenched them from the melt (NEP89, under 1 GPa, at about 10, 40 and 600 K/ps). The learned PET-MAD-S 1.6 annealed each briefly and kept whichever of 270 or more local disturbances, swaps of unlike atoms among them, lowered it, and r²SCAN relaxed it to about zero stress. Such a glass can still settle further, and a deposited film can be more porous, less pure or crystalline.", "atoms_in_a_cell": {"B": 30, "Ru": 78}, "in_r²SCAN_without_spin": {"density_g_cm3": 10.73, "one_cell's_rough_bulk_modulus_GPa": 310, "states_at_the_Fermi_level_per_eV_and_atom": 0.76, "mean_Bader_charges_e": {"B": -0.12, "Ru": 0.05}}, "density_g_cm3": {"r²SCAN": 10.73, "PBEsol": 10.87, "RPBE": 10.4}, "neighbours_in_r²SCAN": {"B around B": {"count": 0.38, "mean_Å": 1.85}, "Ru around B": {"count": 7.08, "mean_Å": 2.25}, "B around Ru": {"count": 2.72, "mean_Å": 2.25}, "Ru around Ru": {"count": 10.45, "mean_Å": 2.78}}, "cells_in_r²SCAN_Å": [{"lattice": [[10.697, -0.024, -0.12], [-0.022, 11.149, 0.125], [-0.119, 0.124, 10.652]], "atoms": "B 3.76 3.23 8.52; B 4.49 5.93 0.90; B 7.69 9.09 0.48; B 1.82 10.62 4.49; B 7.75 6.01 1.17; B 3.10 2.42 5.32; B 4.20 1.10 5.94; B 9.86 11.04 9.87; B 9.68 3.59 6.81; B 10.20 4.31 10.04; B 8.75 8.75 3.58; B 1.85 1.82 0.20; B 8.39 8.04 8.06; B 4.24 5.56 6.13; B 3.12 10.91 8.58; B 5.05 9.38 1.31; B 2.26 8.02 0.17; B 10.47 1.19 3.54; B 6.03 1.68 2.93; B 7.87 6.41 5.14; B 1.81 6.80 8.21; B 5.94 11.11 3.70; B 10.41 7.54 10.57; B 2.11 6.34 3.77; B 2.78 0.42 0.96; B 6.65 4.15 7.77; B 9.68 10.31 5.59; B 4.15 8.72 5.41; B 5.81 1.11 10.19; B 6.94 2.14 7.49; Ru 1.24 0.48 9.37; Ru 1.46 3.18 9.16; Ru 2.19 8.33 4.37; Ru 3.67 7.71 1.78; Ru 5.04 0.37 1.51; Ru -0.08 5.08 8.17; Ru 5.27 5.76 7.94; Ru 3.40 7.43 6.91; Ru 7.22 9.86 7.58; Ru 10.45 10.16 3.57; Ru 8.55 5.51 3.12; Ru 0.49 4.92 3.66; Ru 3.09 5.11 2.33; Ru 1.28 3.69 1.04; Ru 1.90 8.98 8.60; Ru 5.88 3.03 9.35; Ru 3.68 0.70 3.92; Ru 7.71 10.07 4.84; Ru 7.68 3.46 6.09; Ru 9.06 9.01 9.83; Ru 3.32 9.96 10.62; Ru 7.50 1.50 0.80; Ru 1.55 2.52 3.82; Ru 7.99 0.91 8.93; Ru 4.83 3.29 6.65; Ru 0.75 0.87 1.81; Ru 2.82 10.31 6.40; Ru 8.14 3.89 0.51; Ru 3.63 4.35 10.41; Ru 1.04 3.36 6.41; Ru 0.57 9.00 6.16; Ru 6.06 10.22 10.16; Ru 1.10 7.35 1.97; Ru 8.74 8.10 6.01; Ru 7.02 9.80 2.35; Ru 10.38 7.42 4.02; Ru 9.93 10.37 7.77; Ru 10.18 5.41 1.15; Ru 2.67 4.96 7.71; Ru 6.05 5.47 10.44; Ru 10.49 7.55 8.04; Ru 2.82 4.60 4.98; Ru 6.20 1.51 5.10; Ru 6.19 7.66 0.93; Ru 6.13 5.28 5.12; Ru 5.64 3.15 1.32; Ru 5.32 0.77 7.87; Ru 1.13 6.41 6.01; Ru 8.51 0.90 6.18; Ru 8.54 3.55 8.69; Ru 9.58 5.38 5.54; Ru 2.22 9.96 2.48; Ru 5.84 5.41 2.54; Ru 9.84 3.07 2.23; Ru 9.75 2.79 4.72; Ru 9.89 1.98 10.45; Ru 5.39 10.31 5.89; Ru 6.01 7.75 6.37; Ru 4.75 3.29 3.80; Ru 4.66 9.34 8.19; Ru 3.69 1.56 9.92; Ru 4.31 6.82 4.27; Ru 0.57 0.73 5.66; Ru 0.77 9.55 0.36; Ru 6.54 7.69 9.03; Ru 9.22 10.69 1.24; Ru 4.60 9.41 3.47; Ru 2.74 1.60 7.37; Ru 7.37 3.38 3.45; Ru 3.93 7.24 9.75; Ru 10.26 1.74 7.88; Ru 6.84 7.56 3.69; Ru 8.31 0.93 3.24; Ru 1.42 6.16 10.21; Ru 8.72 6.29 9.78; Ru 8.90 7.81 1.70; Ru 7.83 5.93 7.40; Ru 3.28 2.37 1.82"}, {"lattice": [[10.86, 0.012, 0.065], [0.014, 10.733, 0.056], [0.064, 0.054, 10.872]], "atoms": "B 2.86 0.99 6.29; B 7.54 5.37 3.00; B 7.99 3.22 5.47; B 2.50 6.70 8.85; B 0.99 3.36 6.85; B 6.19 3.27 5.39; B 9.83 4.82 10.21; B 7.06 1.02 4.05; B 5.37 2.04 2.34; B 0.27 5.29 3.12; B 1.67 6.52 5.84; B 0.17 8.25 2.77; B 1.52 3.18 0.78; B 3.23 5.15 1.81; B 10.26 1.61 9.59; B 3.22 2.10 3.18; B 8.42 2.18 1.58; B 1.91 10.38 0.21; B 6.41 4.49 1.86; B 6.95 1.68 9.16; B 5.45 7.39 7.23; B 9.20 8.07 3.98; B 3.62 8.01 9.29; B 3.88 1.59 9.55; B 0.29 1.48 3.71; B 4.60 5.97 6.44; B 3.52 8.10 1.67; B 3.44 0.65 0.16; B 3.93 8.85 3.28; B 10.30 5.75 6.38; Ru 0.27 7.50 7.23; Ru 2.33 8.31 4.64; Ru 6.80 5.69 7.03; Ru 4.62 3.84 6.63; Ru 9.03 8.96 1.84; Ru 0.31 4.95 0.97; Ru 7.01 5.24 9.70; Ru 4.94 4.96 0.45; Ru 2.29 0.34 4.26; Ru 9.98 3.43 3.14; Ru 4.60 6.64 2.68; Ru 9.70 8.84 9.16; Ru 4.99 1.67 4.62; Ru 4.59 3.90 3.03; Ru 9.53 3.70 6.80; Ru 7.18 3.09 3.45; Ru 1.86 6.68 2.53; Ru 2.69 2.91 5.16; Ru 6.92 6.55 1.29; Ru 6.92 0.56 2.01; Ru 5.52 7.44 10.36; Ru 10.75 10.28 0.24; Ru 7.57 9.02 10.75; Ru 2.54 4.28 9.99; Ru 9.38 6.40 2.48; Ru 4.47 5.77 8.64; Ru 1.71 1.62 10.09; Ru 5.75 8.88 1.70; Ru 0.64 6.11 9.53; Ru 7.07 0.68 6.08; Ru 1.48 8.65 9.41; Ru 6.51 2.71 0.39; Ru 6.77 8.92 6.32; Ru 7.00 3.08 7.47; Ru 1.93 3.87 2.82; Ru 10.35 2.50 0.56; Ru 4.18 10.11 6.17; Ru 3.71 2.63 0.79; Ru 0.26 0.07 8.44; Ru 2.93 10.62 8.48; Ru 5.95 5.34 4.62; Ru 4.14 0.31 2.21; Ru 8.62 5.24 4.82; Ru 10.88 7.02 4.60; Ru 9.08 6.83 10.69; Ru 5.00 3.35 9.26; Ru 5.15 9.24 8.39; Ru 5.75 0.29 10.42; Ru 9.24 5.81 8.25; Ru 8.72 7.37 6.23; Ru 0.57 1.54 6.00; Ru 5.73 9.93 4.10; Ru 7.52 10.21 8.53; Ru 0.63 4.46 5.09; Ru 2.11 5.16 7.42; Ru 3.15 7.79 7.15; Ru 2.73 2.49 7.84; Ru 2.91 6.65 0.11; Ru 8.30 9.98 4.14; Ru 3.20 5.53 4.75; Ru 1.51 1.34 1.94; Ru 1.50 9.84 6.48; Ru 8.41 0.85 10.59; Ru 1.95 9.37 2.19; Ru 4.83 7.69 5.07; Ru 8.51 4.30 1.07; Ru 3.73 9.38 10.88; Ru 0.30 7.75 0.69; Ru 8.67 3.28 9.38; Ru 10.89 9.78 4.28; Ru 7.13 7.53 3.73; Ru 9.62 9.79 6.59; Ru 9.20 1.55 4.92; Ru 9.08 1.33 7.65; Ru 0.36 3.55 8.82; Ru 7.46 7.62 8.61; Ru 9.72 0.67 2.35; Ru 5.20 1.15 7.85"}, {"lattice": [[11.254, -0.086, 0.111], [-0.084, 10.541, -0.023], [0.109, -0.022, 10.729]], "atoms": "B 4.93 4.23 0.06; B 1.43 2.23 10.22; B 1.98 5.48 9.88; B 10.79 6.78 2.26; B 2.60 7.69 0.90; B 4.13 7.60 6.50; B 9.74 1.16 5.08; B 10.31 3.86 8.45; B 5.51 3.52 7.00; B 7.95 6.15 5.62; B 0.07 3.79 3.99; B 5.75 7.24 0.07; B 5.14 1.49 2.80; B 3.97 0.48 7.14; B 4.99 5.03 7.95; B 7.78 6.63 8.58; B 8.33 7.38 6.95; B 10.93 1.33 6.52; B 7.93 10.07 1.36; B 2.88 4.15 2.34; B 11.10 8.73 10.10; B 10.45 2.33 1.15; B 1.47 7.52 7.32; B 7.48 0.78 7.92; B 2.48 4.64 6.59; B 9.37 8.91 7.08; B 5.68 4.59 3.83; B 8.09 5.20 1.04; B 6.67 8.69 4.91; B 8.67 2.56 1.40; Ru 10.58 9.89 5.67; Ru 10.74 6.73 0.18; Ru 0.40 5.84 8.39; Ru 9.68 7.52 8.73; Ru 8.81 10.40 3.51; Ru 5.00 3.49 2.07; Ru 0.50 5.91 3.79; Ru 5.40 9.28 6.56; Ru 9.00 9.64 10.28; Ru 6.35 5.37 9.47; Ru 3.47 2.57 6.61; Ru 1.78 7.65 9.75; Ru 7.85 10.27 6.01; Ru 3.56 0.37 4.96; Ru 7.08 1.27 2.02; Ru 3.89 5.73 3.28; Ru 6.23 6.71 7.04; Ru 1.65 5.73 1.35; Ru 3.02 9.12 7.87; Ru 0.29 4.51 6.15; Ru 6.37 6.56 4.28; Ru 2.15 0.88 0.89; Ru 3.05 2.00 3.08; Ru 10.99 0.50 2.17; Ru 10.10 4.78 1.89; Ru 5.26 0.03 8.89; Ru 5.09 7.97 8.98; Ru 0.38 9.23 7.91; Ru 7.09 4.20 5.72; Ru 2.29 3.83 8.51; Ru 7.55 3.12 8.30; Ru 5.13 2.67 4.61; Ru 4.49 7.81 1.75; Ru 2.28 3.96 4.50; Ru 4.50 5.00 5.81; Ru 9.52 2.35 10.02; Ru 9.47 4.95 4.60; Ru 9.45 8.63 1.75; Ru 0.36 4.03 10.40; Ru 9.11 5.30 7.24; Ru 9.58 0.45 8.09; Ru 8.41 6.55 2.71; Ru 0.91 3.13 2.12; Ru 7.39 0.97 10.01; Ru 9.14 5.00 9.90; Ru 4.08 10.20 2.42; Ru 6.10 5.82 1.60; Ru 2.23 7.79 3.08; Ru 6.87 8.66 2.71; Ru 0.11 0.42 10.08; Ru 0.29 2.30 8.26; Ru 6.06 9.42 0.27; Ru 3.58 9.53 10.65; Ru 6.03 0.09 4.30; Ru 4.90 1.31 0.46; Ru 9.72 2.52 3.30; Ru 0.84 9.01 1.14; Ru 8.73 7.98 4.90; Ru 7.63 3.96 2.85; Ru 4.35 8.29 4.33; Ru 2.92 3.50 0.29; Ru 1.66 10.29 3.24; Ru 5.94 1.45 6.72; Ru 1.66 0.63 6.72; Ru 7.44 8.97 8.35; Ru 2.86 1.20 8.95; Ru 11.00 7.06 6.22; Ru 2.39 6.52 5.40; Ru 7.66 1.96 4.69; Ru 3.98 6.08 10.55; Ru 9.45 2.81 6.50; Ru 0.69 1.75 4.50; Ru 7.87 7.30 0.08; Ru 7.00 3.35 0.20; Ru 11.08 8.41 3.69; Ru 1.74 8.97 5.44; Ru 3.21 6.33 7.92; Ru 4.90 2.97 8.94"}], "run_times": ["r²SCAN relaxations of a host's cell, and its pressures in PBEsol and RPBE, in the DFT code, 3 runs (108 atoms): 47 to 53 s each on one H200.", "r²SCAN relaxations of a host's cell, and its pressures in PBEsol and RPBE, in the DFT code (108 atoms): 51 s on one H100.", "a search for open vacancies on the learned potential PET-MAD-S 1.6, 3 runs (108 atoms): 2,285 to 2,537 s each on 8 vCPUs (AMD EPYC).", "a search for paths on the learned potential PET-MAD-S 1.6, 3 runs (107 atoms): 1,706 to 1,873 s each on 4 vCPUs (Intel Xeon).", "r²SCAN relaxations and elastic bands in the DFT code, for a hop into a vacancy, 12 runs (107 atoms): 32 to 71 s each on one H200.", "searches for lower electronic states, and single points in r²SCAN, PBEsol and RPBE, in the DFT code (108 atoms): 31 s on one H100.", "searches for lower electronic states, and single points in r²SCAN, PBEsol and RPBE, in the DFT code, 2 runs (108 atoms): 33 to 41 s each on one H200.", "r²SCAN relaxations at two volumes in the DFT code (108 atoms): 16 s on one H200."]}